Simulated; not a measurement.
{"formula": "Ba5Ta4O15", "space_group": "P-3m1", "property": "vacancy", "of": {"defect": "Ta vacancy", "site": ["Ta", "2c", 0, 0, 0.3137], "charge": 0}, "method": {"name": "r²SCAN supercell, relaxed in a fixed cell", "program": "dft", "known_error": "In 25 pure metals the vacancy's energy was 0.3 eV from the measured one on average and up to 1.1 eV off, and five vacancies other than O's in compounds with a gap were 0.2 to 1.1 eV too low; no alloy or metallic compound was checked, and of magnetic compounds only two oxides, whose O vacancies were 0.3 and 0.9 eV too high."}, "notes": ["Those differ slightly, which adds to the error of any difference between the runs, and can by itself fail a check.", "It is in a supercell of 72 atoms that repeats every 10.0 Å.", "In the compound the chemical potential of Ta is at most its element's, and wherever it is lower, the vacancy costs less by as much.", "Only the neutral defect was calculated, though in a crystal with a gap a charged one may cost less.", "An element's sites are numbered in the order in which the structure lists them.", "The values leave out spin–orbit coupling.", "The remaining notes are on the crystal's structure and ground state.", "In a wide-gap oxide of Ti, V, Nb, Ta, Mo or W, the gap in r²SCAN is typically 0 to 15% below the measured edge of absorption, by our tests.", "With spin–orbit coupling a gap in r²SCAN is usually too narrow, so it needn't be nearer the real one than the gap without."], "caution": "Some of these results are doubtful; see the notes after them.", "values": {"formation_energy_with_its_atom_put_in_its_element_eV": 12.48, "the_same_with_no_atom_moved_eV": 19.03, "element_as": "bcc Ta (space group Im-3m)", "change_of_net_moment_muB": 1.0}, "structure": {"cell": {"a": 5.8, "c": 11.85}, "sites": [["Ba", "1a", 0, 0, 0], ["Ba", "2d", "1/3", "2/3", 0.2114], ["Ba", "2d", "1/3", "2/3", 0.5681], ["Ta", "2c", 0, 0, 0.3137], ["Ta", "2d", "1/3", "2/3", 0.8962], ["O", "3e", 0.5, 0, 0], ["O", "6i", 0.1633, 0.8367, 0.3859], ["O", "6i", 0.1689, 0.8311, 0.8093]], "relaxed_in": "r²SCAN", "starting_structure": "a measured one from the Crystallography Open Database"}, "ground_state": {"method": "r²SCAN", "program": "dft", "energy_above_hull_meV_per_atom": 0, "magnetic_order": "none"}, "notes_on_the_results": {"notes": ["Of the sites that DFT relaxed, the cheapest is Ta1.", "Relaxing moves the nearest atoms: 3 O by 0.12 to 0.88 Å inwards. That counts only the distance from the site, and the whole move is up to 1.72 Å. The distances that shorten by 0.4 Å or more, to under 3.6 Å, are 2 O–O from 2.84 to 1.34 Å, 1 Ba–O from 5.02 to 3.41 Å, 1 O–Ta from 3.92 to 3.48 Å, 1 O–O from 2.84 to 2.24 Å, 1 O–O from 4.06 to 3.02 Å and 1 O–O from 4.25 to 3.06 Å.", "The crystal's gap in r²SCAN is 3.62 eV, and the vacancy leaves 1.0 empty states in it, about 1.8 eV above the valence band. Its filled levels lie up to about 0.1 eV above the valence band.", "Many real oxides, nitrides and halides trap a hole on one or two anions beside a cation's vacancy, and a functional without exact exchange tends to spread it. So such a vacancy's empty levels may lie much deeper in the gap, and nothing here shows that it is a shallow acceptor.", "A learned potential (PET-OMat) gave DFT its first guess. It also pushed the atoms around this vacancy to look for other minima, and the lowest that it reached in that way led DFT to the form that counts. Such a search can miss a still lower one. Five further starting structures for DFT, on one of the sites, had a new bond or two between the vacancy's anions. Those gave no clearly lower form. Also relaxed: Ta1 from a starting structure with bonded anions, 1.16 eV higher (its largest move is O's 0.89 Å and its shortest new contact is O–O at 1.21 Å); Ta1 from a starting structure with bonded anions, 1.35 eV higher (its largest move is O's 2.09 Å, its shortest new contact is O–O at 1.33 Å and its highest filled level lies about 1.4 eV above the valence band); Ta1 from a starting structure with bonded anions, 3.40 eV higher (its largest move is O's 2.41 Å and its shortest new contact is O–O at 1.43 Å); Ta1 from the undistorted crystal, 3.91 eV higher; Ta1 from a starting structure with bonded anions, 6.07 eV higher. A further site was relaxed only with that potential, which puts Ta2 higher, though it can misrank them."]}, "run_times": {"this_property": ["The learned potential PET-OMat, relaxations of a supercell with a vacancy (71 atoms, 2 defect positions): 83 s on 16 vCPUs (AMD EPYC).", "r²SCAN relaxation in a fixed cell, 15 runs (2×2×2 k-mesh): from 35 s (71 atoms, 7 steps) to 2.3 min (71 atoms, 17 steps) on 16 vCPUs (AMD EPYC), summing to 19 min.", "r²SCAN single point, 14 runs (71 atoms, spin-polarised): from 19 s (2×2×2 k-mesh) to 88 s (3×3×3 k-mesh) on 16 vCPUs (AMD EPYC), summing to 11 min.", "r²SCAN single point, 2 runs (24 atoms): 7 s (81 k-points) and 8 s (24 k-points) on 4 vCPUs (AMD EPYC).", "r²SCAN single point (71 atoms, 2×2×2 k-mesh, spin-polarised): 2.1 min on 16 vCPUs (AMD EPYC).", "Together these used 8.8 vCPU-hours.", "Its runs, timed or not, include those on the perfect crystal, but not any shared ones behind its element's energy."]}}